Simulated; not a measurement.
{"formula": "Rb2USnS4", "space_group": "P2/m", "property": "refractive index and optical absorption", "method": {"name": "r²SCAN+rVV10 by independent particles, moved to HSE06's gap, without excitons, local fields, phonons or spin–orbit coupling", "program": "dft", "known_error": "We have no test on magnets, and in our tests on 54 other crystals with direct gaps over 1.2 eV, it missed the refractive index measured below the gap by 3% on average."}, "notes": ["Spin–orbit coupling, which is left out, splits a partly filled f shell, and may change the gap and this spectrum markedly.", "The onsets share the error of HSE06's gap. We have no test on such magnets, and in our tests on four magnetic dioxides of actinides HSE06 missed the measured gap by 0.3 eV on average.", "The remaining notes are on the crystal's structure and ground state.", "A partly filled 5f shell has several states in r²SCAN, and a calculation can end in one that is up to 0.1 eV per atom above the lowest, with another gap and another ranking of the magnetic orders.", "The ground state's moments on uranium are the spins alone, without the orbital moments that spin–orbit coupling brings. The real moments on uranium, and their order, may be quite different, or they may vanish.", "r²SCAN puts the filled 5f levels of uranium too high and the empty ones too low, so the real gap may be much wider than r²SCAN's.", "r²SCAN+rVV10 can choose the wrong magnetic order, or give one to a crystal that really has none."], "caution": "Some of these results are doubtful; see the notes after them.", "values": {"refractive_index_at_long_wavelengths": 2.38, "electronic_permittivity": 5.67, "refractive_index_at_589_nm": 2.62, "refractive_index_at_589_nm_by_polarisation": {"perpendicular to the ab plane": 2.31, "along a": 2.7, "along b": 2.81}, "birefringence_at_long_wavelengths": 0.294, "birefringence_at_589_nm": 0.503, "abbe_number": null, "onset_of_direct_absorption_at_1_per_μm_eV": 2.42, "onset_above_band_gap_eV": 0.45, "onset_of_direct_absorption_at_10_per_μm_eV": 2.57, "direct_absorption_at_589_nm_per_μm": 0.34, "efficiency_of_an_ideal_solar_cell_0.5_μm_thick_by_direct_absorption_percent": 14.7}, "structure": {"cell": {"a": 7.293, "b": 4.161, "c": 7.824, "beta": 107.29}, "sites": [["Rb", "1a", 0, 0, 0], ["Rb", "1e", 0.5, 0.5, 0], ["U", "1f", 0, 0.5, 0.5], ["Sn", "1g", 0.5, 0, 0.5], ["S", "2m", 0.2177, 0, 0.6934], ["S", "2n", 0.2453, 0.5, 0.3052]], "relaxed_in": "r²SCAN+rVV10", "starting_structure": "a calculated one from the Alexandria database"}, "ground_state": {"method": "r²SCAN+rVV10", "program": "dft", "energy_above_hull_meV_per_atom": 3, "magnetic_order": "antiferromagnetic"}, "notes_on_the_results": {"notes": ["Every transition is moved up by 1.12 eV, which makes the least direct gap 2.06 eV, as in HSE06. The band gap in HSE06 is 1.97 eV, and without phonons nothing is absorbed between the two.", "The transition across r²SCAN+rVV10's least direct gap is forbidden or nearly so: its Kane energy 2|p|²/m is under 0.01 eV. The first transition at that point whose mean Kane energy is 1 eV or more lies 2.93 eV higher.", "Direct absorption that is under 1 per μm, but can still matter in a thick piece, begins at the least direct gap of 2.06 eV.", "Some polarisation reaches 1 per μm at 2.11 eV, and each has done so by 2.59 eV. But they don't all reach it at once until 2.90 eV.", "Up to 9 eV, the mean ε₂, smoothed by 0.1 eV, has peaks of 2.3 at 2.7 eV, 7.7 at 5.0 eV and 8.2 at 6.8 eV.", "Light of 589 nm lies above the direct gap, so the index there is the real part of a complex one, which we haven't tested and which can change fast with the wavelength. The mean index rises by 0.4173 from 656 to 486 nm, for an Abbe number of 3.9, which doesn't count, since the crystal absorbs at or near those wavelengths.", "Sunlight (AM1.5G) offers 15.3 mA/cm² above the band gap of 1.97 eV, of which a film 500 nm thick on a mirror, with no reflection at its front, absorbs 9.6 by direct transitions. With only the radiative loss of a perfect absorber with that gap, a film's efficiency would be 14.7%. That is as uncertain as the absorption near the edge.", "The shift exceeds the gap that it corrects, so the strength of the absorption near the edge is uncertain. Where that absorption is strong, the index is uncertain too, even at long wavelengths. In a magnet one shift for all transitions is crude, and those within an ion's own shell, which colour many such crystals, are missing. With uranium, spin–orbit coupling could lower the edge by anything from almost nothing to about 1.2 eV, and no value from this spectrum is corrected for that. If p, d or f levels of uranium form a band edge, spin–orbit coupling mixes them, which can brighten a weak or forbidden transition, though not one that parity forbids, and can shrink the spread between polarisations. r²SCAN+rVV10 misplaces the f levels of uranium, so the transitions from or to them are unreliable."]}, "run_times": {"this_property": ["HSE06 single point with band energies, 2 runs (16 atoms, 18 k-points, bands at 8 k-points, spin-polarised): 12 to 34 min each on 16 vCPUs (Intel Xeon).", "PBEsol+U single point, 2 runs (16 atoms, 6 k-points, spin-polarised): 26 to 86 s each on 4 vCPUs (Intel Xeon).", "PBEsol+U search for the lowest filling of the orbitals (16 atoms, 6 k-points, spin-polarised, light settings): 7.2 min on 4 vCPUs (Intel Xeon).", "r²SCAN+rVV10 single point with independent-particle optics, 2 runs (16 atoms, 100 k-points, spin-polarised): 2.5 min (1 k-point for the optics, 49 empty bands) and 36 min (105 empty bands, k·p interpolation between the k-points) on 16 vCPUs (Intel Xeon).", "Together these used 23 vCPU-hours."]}}